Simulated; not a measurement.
{"formula": "Nb2Rh2GaSb", "space_group": "I-42d", "property": "band gap under pressure", "method": {"name": "r²SCAN, from cells of slightly less and more volume with the shape and atoms relaxed, at 0 K", "program": "dft", "known_error": "In our tests of r²SCAN on nine mostly stiff crystals without moments, the gap's dE/d ln V was on average 1.0 eV from the measured one and its dE/dP 7 meV per GPa, though a soft crystal's error per GPa can be many times that."}, "notes": ["The slopes leave out spin–orbit coupling, which can change them.", "The remaining notes are on the crystal's structure and ground state.", "In an intermetallic compound, boride, carbide or silicide of a transition metal, the gap in r²SCAN can be too wide as well as too narrow."], "caution": "Some of these results are doubtful; see the notes after them.", "values": {"gap_slope_with_pressure_meV_per_GPa": -2.2, "gap_slope_with_log_volume_eV": 0.39, "least_direct_gap_slope_with_log_volume_eV": 0.39, "hydrostatic_bulk_modulus_GPa": 175}, "structure": {"cell": {"a": 6.069, "c": 12.111}, "sites": [["Nb", "8c", 0, 0, 0.2441], ["Rh", "8d", 0.2461, 0.25, 0.125], ["Ga", "4a", 0, 0, 0], ["Sb", "4b", 0, 0, 0.5]], "relaxed_in": "r²SCAN", "starting_structure": "a calculated one from the Open Quantum Materials Database"}, "ground_state": {"method": "r²SCAN", "program": "dft", "energy_above_hull_meV_per_atom": 3, "band_gap_eV": 0.51, "band_gap_with_spin_orbit_eV": 0.51, "magnetic_order": "none"}, "notes_on_the_results": {"notes": ["With 2% less and more volume (steps of 0.02 in ln V), and the shape and atoms relaxed, the pressure changes by +3.65 and −3.33 GPa, which is a bulk modulus of 175 GPa. Each 1% of volume changes a by 0.33% and c by 0.34%.", "The r²SCAN gap changes by −9 meV when squeezed and by +7 meV when stretched, so dE/d ln V is 0.39 eV and dE/dP is −2.2 meV per GPa.", "The gap stays direct, so the least direct gap has nearly the same slope.", "A slope of under 1 eV in the volume is within the method's error, so even its sign is unsure."]}, "run_times": {"this_property": ["r²SCAN relaxation in a fixed cell, 5 runs (12 atoms, 200 k-points): from 10 s (1 step) to 19 s (4 steps) on 16 vCPUs (AMD EPYC), summing to 67 s.", "r²SCAN single point with band energies, 3 runs (12 atoms, 5×5×5 k-mesh): from 23 s (bands at 37 k-points) to 23 s (bands at 31 k-points) on 4 vCPUs (AMD EPYC), summing to 69 s.", "Together these used 22 vCPU-minutes."]}}